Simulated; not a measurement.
{"formula": "Pd3Tl2S2", "space_group": "R-3m", "property": "surface energy and work function", "of": {"face": "(0 1 -1 2)", "terminations": ["PdTl2, with S at 1.82 Å beneath it as cut", "S, with 2 Pd at 0.25 Å beneath it as cut"]}, "method": {"name": "r²SCAN on a slab", "program": "dft", "known_error": "In our r²SCAN tests, work functions were 0.2 eV too low on average and up to 0.7 (37 faces of 16 crystals), and five elements' mean surface energies within 21% of measurement; compounds' are untested."}, "notes": ["The surface stress is rough: in our test on one face of a metal, it went from 0.8 to 1.9 N/m with the mesh and the thickness.", "The cut breaks 11.7 Pd–Tl (2.91 to 2.94 Å), 5.8 Pd–Pd (2.94 Å), 2.9 Pd–S (2.34 Å) and 2.9 Tl–S (3.11 Å) bonds per nm², for the two new faces together.", "The slab's two sides differ, so its energy and stress are their means, and any pair of numbers is in the order of the terminations.", "The slab is bare and stoichiometric. A learned potential (PET-OMat) chose its cut and starting positions, from which r²SCAN relaxed it, with its middle held. A reconstruction may have been missed, and no other thickness was tried.", "The values leave out spin–orbit coupling."], "caution": "Some of these results are doubtful; see the notes after them.", "values": {"mean_surface_energy_J_per_m2": 0.7, "work_function_eV": [3.88, 5.58], "mean_tensile_surface_stress_averaged_over_directions_N_per_m": 0.6, "outer_atoms_move_out_from_slab_middle_A": [{"Pd": -0.11, "Tl": 0.0}, {"S": -0.03}]}, "structure": {"cell": {"a": 5.887, "c": 14.14}, "sites": [["Pd", "9d", 0.5, 0, 0.5], ["Tl", "3a", 0, 0, 0], ["Tl", "3b", 0, 0, 0.5], ["S", "6c", 0, 0, 0.2802]], "relaxed_in": "r²SCAN", "starting_structure": "a calculated one from the Materials Project", "slab": {"atoms": 28, "thickness_A": 16.5, "surface_cell": {"a": 5.81, "b": 5.89, "gamma": 90.0}}}, "ground_state": {"method": "r²SCAN", "program": "dft", "energy_above_hull_meV_per_atom": 0, "magnetic_order": "none"}, "notes_on_the_results": {"notes": ["Another cut of this face, which the learned potential puts about as low or lower, wasn't calculated to the end or failed a check."]}, "run_times": {"this_property": ["The learned potential PET-OMat, first guess at the structure, which DFT may not use (7 atoms): 8 s on 4 vCPUs (Intel Xeon).", "The learned potential PET-OMat, screening and relaxations of candidate slabs, 3 runs (at most 112 atoms): from 56 s (1 face) to 5.8 min (12 faces) on 16 vCPUs, summing to 8.0 min.", "r²SCAN relaxation in a fixed cell (21 atoms, 49 k-points, cell with vacuum, 4 steps): 38 s on 4 vCPUs (Intel Xeon 6975P-C).", "r²SCAN relaxation in a fixed cell, 6 runs (cell with vacuum): from 44 s (21 atoms, 49 k-points, 5 steps) to 5.3 min (56 atoms, 28 k-points, 6 steps) on 16 vCPUs, summing to 14 min.", "r²SCAN single point, 4 runs: from 28 s (7 atoms, 1,400 k-points) to 2.1 min (7 atoms, 1,600 k-points) on 4 vCPUs, summing to 4.8 min.", "r²SCAN single point, 2 runs: 4 s (42 atoms, 60 k-points, cell with vacuum) and 4 s (14 atoms, 840 k-points) on one H100 GPU.", "r²SCAN single point, 8 runs: from 51 s (14 atoms, 840 k-points) to 2.7 min (56 atoms, 50 k-points, cell with vacuum) on 16 vCPUs (Intel Xeon), summing to 13 min.", "Together these used 9.9 vCPU-hours and 8 s of an H100.", "These runs were for 7 cuts of its faces together."]}}